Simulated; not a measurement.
{"formula": "La3Cu2In4", "space_group": "C2/m", "property": "orbital make-up of the electronic states", "method": {"name": "r²SCAN, with Löwdin's projections of the states", "program": "our DFT code", "known_error": "In our tests on 61 crystals, our DFT code and VASP agreed within 0.05 eV on a centre and 1 point on a share nine times in ten, but another choice of orbitals often changes a share by 10 to 60% of itself, and typically moves a centre by 0.1 eV, or by 0.3 for an early metal's d and 0.7 for a metal's p."}, "notes": ["Our DFT code projects the states on free atoms' orbitals, made orthogonal by Löwdin's method, and our own script averages over energy, so counts and shares are approximate.", "A shell's centre is the mean energy of the middle 80% of its filled states, over all its element's atoms, and its marks are the means around their 10% and 90% points. Its count includes its share of the bonds, so a formally empty shell has one too.", "Energies are from the Fermi level, and states are counted down to −12 eV, or −17 for La 5d, In 5s and In 5p. A shell may have gaps between its marks, so its centre is a mean and needn't be a level. Weight in a distant band can pull a mark far out, and the centre too.", "Densities of states are of both spins, and are converged to about 5%, except beside narrow peaks and in dips. Those at the Fermi level are averaged over about 0.1 eV, so beside a steep edge they take in its tail.", "The rest of the states lies in shells that aren't named, such as most elements' outer s, or in no orbital, as between the atoms. Most metals' empty p shells aren't projected on, so their neighbours' counts and shares take in part of that weight.", "The d shell of La is wide enough to take in part of the neighbours' states, so its weight in the filled states and at the Fermi level can be too high.", "The f shell of La is empty in the free atom, so its count is mixed in from other states, and its weight in the filled states and at the Fermi level depends much on the projection.", "These states are calculated without spin–orbit coupling, which would split In 5p."], "caution": "The crystal's structure or ground state is in some doubt; see the notes after the results.", "values": {"filled_shells": {"La 5d": {"electrons_per_atom": 2.2, "centre_eV": -2.14, "lower_mark_eV": -5.7, "upper_mark_eV": -0.3}, "La 4f": {"electrons_per_atom": 0.1, "centre_eV": -1.43, "lower_mark_eV": -3.7, "upper_mark_eV": -0.3}, "Cu 3d": {"electrons_per_atom": 9.7, "centre_eV": -2.98, "lower_mark_eV": -3.2, "upper_mark_eV": -2.6}, "In 5s": {"electrons_per_atom": 1.1, "centre_eV": -5.8, "lower_mark_eV": -7.4, "upper_mark_eV": -2.7}, "In 5p": {"electrons_per_atom": 2.2, "centre_eV": -2.08, "lower_mark_eV": -5.2, "upper_mark_eV": -0.7}}, "states_at_the_fermi_level_per_eV_per_atom": 0.63, "mean_states_per_eV_per_atom_in_ranges_from_the_fermi_level": {"−1.5 to 0 eV": 0.62, "−0.3 to 0 eV": 0.43, "0 to 0.3 eV": 0.72, "0 to 1.5 eV": 0.72}, "shares_at_the_fermi_level_percent": {"La 5d": 61, "In 5p": 20, "Cu 3d": 4, "La 4f": 4, "In 5s": 2, "the rest": 9}, "states_at_the_fermi_level_per_eV_per_atom_of_its_element": {"La 5d": 1.17, "La 4f": 0.067, "Cu 3d": 0.11, "In 5s": 0.022, "In 5p": 0.29}}, "structure": {"cell": {"a": 11.481, "b": 4.764, "c": 9.205, "beta": 111.94}, "sites": [["La", "2a", 0, 0, 0], ["La", "4i", 0.3253, 0, 0.3551], ["Cu", "4i", 0.4023, 0, 0.7301], ["In", "4i", 0.03, 0, 0.3581], ["In", "4i", 0.2648, 0, 0.9147]], "relaxed_in": "r²SCAN", "starting_structure": "a calculated one from the Alexandria database"}, "ground_state": {"method": "r²SCAN", "program": "our DFT code", "energy_above_hull_meV_per_atom": 17, "magnetic_order": "ferromagnetic", "kind_of_order_is_decided_in_this_method": false}, "notes_on_the_results": {"notes": ["Within 1.5 eV of the Fermi level the density of states, per eV and atom and averaged over about 0.1 eV, is highest (1.53) at the upper end of that range. Within 1.5 eV of the Fermi level it is lowest (0.26) at −0.40 eV.", "The remaining notes are on the crystal's structure and ground state.", "The magnetic order is undecided, since the lowest states are too close to rank with confidence. DFT often gives a metal weak moments that the real one lacks, so this one's may not be real."]}, "run_times": {"this_property": ["Our DFT code, r²SCAN single point with density of states, 3 runs (9 atoms, 16×16×16 k-mesh for the density of states, spin-polarised): from 5.6 min (9×9×9 k-mesh) to 8.6 min (13×13×13 k-mesh) on 16 vCPUs (AMD EPYC), summing to 20 min."]}}